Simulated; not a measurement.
{"formula": "CeNiAl4", "space_group": "Cmcm", "property": "surface energy and work function", "of": {"face": "(0 1 0)", "terminations": ["Al, with Ce at 0.56 Å beneath it as cut", "2 Al, with Al at 1.23 Å beneath it as cut"]}, "method": {"name": "r²SCAN on a slab", "program": "dft", "known_error": "In our r²SCAN tests on four faces of Fe and Ni, work functions were 0.25 to 1.0 eV too low, and Fe's mean surface energy matched measurement; other magnets' are untested."}, "notes": ["The slab was started in the crystal's magnetic order, and no other was tried at the face.", "Its f electrons can settle in other orbitals than the crystal's, which isn't checked directly. In our tests that moved a metal's surface energy by about 0.1 J/m², and made an oxide's far too high.", "The surface stress is rough: in our test on one face of a metal, it went from 0.8 to 1.9 N/m with the mesh and the thickness.", "The moments are sizes, for each element's outermost atoms, however deep those lie. Each is within a sphere whose radius is about 0.4 of its atom's shortest bond, so a change in that bond at the face changes the value by that alone.", "The cut breaks 22.1 Al–Al (2.91 to 3.01 Å) and 22.1 Ce–Al (3.02 to 3.19 Å) bonds per nm², for the two new faces together.", "The slab's two sides differ, so its energy and stress are their means, and any pair of numbers is in the order of the terminations.", "The slab is bare and stoichiometric. A learned potential (PET-OMat) chose its cut and starting positions, from which r²SCAN relaxed it, with its middle held. A reconstruction may have been missed, and no other thickness was tried.", "The remaining notes are on the crystal's structure and ground state.", "r²SCAN leaves the 4f electron of trivalent Ce at the Fermi level, which can make an insulator a metal. A partly filled 4f shell has several states in r²SCAN, and a calculation can end in one that is up to 0.1 eV per atom above the lowest.", "r²SCAN can give a metal moments that are too large, or that the real one lacks, and can choose the wrong order."], "caution": "The crystal's structure or ground state is in some doubt; see the notes after the results.", "values": {"mean_surface_energy_J_per_m2": 1.42, "work_function_eV": [3.8, 4.2], "mean_tensile_surface_stress_averaged_over_directions_N_per_m": 0.2, "outer_atoms_move_out_from_slab_middle_A": [{"Al": -0.04}, {"Al": -0.24}], "moment_within_spheres_of_topmost_atoms_μB": [{"Ce": 1.06}, {"Ce": 0.87}], "their_moment_within_spheres_in_the_crystal_μB": [{"Ce": 0.79}, {"Ce": 0.79}]}, "structure": {"cell": {"a": 4.113, "b": 15.631, "c": 6.597}, "sites": [["Ce", "4c", 0, 0.3856, 0.25], ["Ni", "4c", 0, 0.7257, 0.25], ["Al", "4a", 0, 0, 0], ["Al", "4c", 0, 0.5789, 0.25], ["Al", "8f", 0, 0.1911, 0.0537]], "relaxed_in": "r²SCAN", "starting_structure": "a calculated one from the Materials Project", "slab": {"atoms": 48, "thickness_A": 15.6, "surface_cell": {"a": 7.77, "b": 7.77, "gamma": 63.9}}}, "ground_state": {"method": "r²SCAN", "program": "dft", "energy_above_hull_meV_per_atom": 1, "magnetic_order": "antiferromagnetic"}, "notes_on_the_results": {"notes": ["Another cut of this face gives 1.34 J/m², as the mean of its two sides.", "The remaining notes are on the crystal's structure and ground state.", "In its magnetic order, a distortion shifts atoms by up to 0.01 Å, which is averaged out in the structure that is given."]}, "run_times": {"this_property": ["The learned potential PET-OMat, first guess at the structure, which DFT may not use (24 atoms): 7 s on 4 vCPUs (AMD EPYC).", "The learned potential PET-OMat, screening and relaxations of candidate slabs, 6 runs: from 8 s (at most 96 atoms) to 4.1 min (at most 96 atoms, 9 faces) on 16 vCPUs, summing to 11 min.", "r²SCAN relaxation in a fixed cell, 5 runs (spin-polarised, cell with vacuum): from 2.1 min (48 atoms, 25 k-points, 5 steps) to 7.9 min (120 atoms, 9 k-points, 7 steps) on 16 vCPUs (AMD EPYC), summing to 22 min.", "r²SCAN single point, 8 runs (spin-polarised): from 2.4 min (24 atoms, 490 k-points) to 13 min (120 atoms, 20 k-points, cell with vacuum) on 16 vCPUs (AMD EPYC), summing to 48 min.", "Together these used 22 vCPU-hours.", "These runs were for 5 cuts of its faces together."]}}